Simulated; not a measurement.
{"formula": "BaGaGeH", "space_group": "P3m1", "property": "Pockels effect", "method": {"name": "r²SCAN perturbation theory for χ⁽²⁾, the Raman tensors, the Born charges and the vibrations at Γ, in a clamped cell at 0 K and at low optical frequency", "program": "The DFT code, with our own scripts for combining those by Veithen, Gonze and Ghosez's formula", "known_error": "The error of these figures isn't known, since our tests against measurement counted no such run."}, "caution": "Some of these results are doubtful; see the notes after them.", "values": {"largest_r_pm_per_V": null, "largest_n3r_pm_per_V": null, "largest_n3r_over_the_permittivity_along_the_field_pm_per_V": null}, "structure": {"cell": {"a": 4.326, "c": 5.252}, "sites": [["Ba", "1a", 0, 0, 0], ["Ga", "1b", "1/3", "2/3", 0.4523], ["Ge", "1c", "2/3", "1/3", 0.5525], ["H", "1b", "1/3", "2/3", 0.1246]], "relaxed_in": "r²SCAN", "starting_structure": "a calculated one from the Materials Project"}, "ground_state": {"method": "r²SCAN", "program": "dft", "energy_above_hull_meV_per_atom": 0, "magnetic_order": "none"}, "notes_on_the_results": {"notes": ["This run failed a check, so its figures are only in these notes, as calculated, and aren't given as values. In r²SCAN the least direct gap is only 0.57 eV, under our limit of 0.7 eV, below which a response of third order depends strongly on the gap, and may not be converged.", "The electrons' response keeps r²SCAN's own gap, which is about 0.7 eV on its k-mesh, though a mesh can miss the band edges. The cell is clamped, as above its acoustic resonances, so the part that a piezoelectric strain adds is left out.", "r in pm/V, with its electrons' and its ions' parts in brackets, and x along a and z along c: r₁₃ = −2.11 (−1.40, −0.72), r₃₃ = −1.50 (−6.21, +4.71), r₅₁ = −1.41 (−2.33, +0.92), r₂₂ = +0.89 (−1.03, +1.92), and symmetry gives the rest.", "The largest coefficient for any polarisation of the light and direction of the field is 2.72 pm/V, for light polarised at θ = 59° from z and φ = 30° from x, and a field at θ = 44° from z and φ = 30° from x. The clamped permittivity along that field is 20.7.", "Of that coefficient, taken as positive, the electrons give +2.80 pm/V and the ions −0.08. The ions' largest parts come from the vibrations at 231 cm⁻¹ (+0.76 pm/V, with its kinetic energy 51% on Ga and 49% on Ge), 110 cm⁻¹ (−0.59 pm/V, with 47% on Ba and 45% on Ge) and 863 cm⁻¹ (−0.19 pm/V, with 100% on H).", "The electrons' refractive index n at low frequency is 4.237 for light polarised across c and 3.279 along it. A field E changes the refractive index n by −n³rE/2.", "The product n³r reaches 184 pm/V, for light polarised at θ = 78° from z and φ = 30° from x, and a field at θ = 35° from z and φ = 30° from x. There n is 4.173 and r is 2.53 pm/V, of which the electrons give +1.32 pm/V and the ions +1.21. The ions' largest parts come from the vibrations at 231 cm⁻¹ (+0.94 pm/V, with its kinetic energy 51% on Ga and 49% on Ge) and 110 cm⁻¹ (+0.16 pm/V, with 47% on Ba and 45% on Ge).", "The ratio of n³r to the clamped permittivity along the field reaches 9.24 pm/V, for light polarised at θ = 81° from z and φ = 30° from x, and a field at θ = 25° from z and φ = 30° from x. There n is 4.199, the clamped permittivity is 19.7, and r is 2.46 pm/V, of which the electrons give +1.28 pm/V and the ions +1.18. The ions' largest parts come from the vibrations at 231 cm⁻¹ (+0.73 pm/V, with its kinetic energy 51% on Ga and 49% on Ge) and 110 cm⁻¹ (+0.25 pm/V, with 47% on Ba and 45% on Ge).", "The remaining notes are on the crystal's structure and ground state.", "At its size, the gap in r²SCAN is typically 20 to 40% too narrow, by our tests, and can be under half the real one."]}, "run_times": {"this_property": ["r²SCAN DFPT Raman tensors and χ⁽²⁾ with their ground state (4 atoms, 180 k-points, 800-point k-mesh for the density and further k-points of its own for the field's response): 8.1 min on 16 vCPUs (AMD EPYC).", "r²SCAN DFPT Γ-point phonons, permittivity and Born charges with their ground state (4 atoms, 525 k-points, 1,029-point k-mesh for the density and further k-points of its own for the field's response): 33 s on 16 vCPUs (AMD EPYC).", "Together these used 2.3 vCPU-hours."]}}